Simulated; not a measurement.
{"formula": "HgNi2Br6", "space_group": "P-31m", "property": "band gap", "method": {"name": "HSE06, without phonons or spin–orbit coupling, but for the values that name the coupling", "program": "dft", "known_error": "In our tests on 44 magnetic insulators of 3d metals, HSE06 missed the measured gap, mostly an edge of absorption, by 0.7 eV on average, and was usually too wide."}, "notes": ["Whether the gap is direct is judged in the zone of the magnetic cell, which is twice as large as the crystal's primitive cell and folds its bands.", "Excitations within a partly filled d shell can absorb light far below this gap.", "That is with the moments along c, and is only an estimate, since a magnet's band edges may be other states in the two methods.", "The remaining notes are on the crystal's structure and ground state.", "r²SCAN+U+rVV10 can choose the wrong magnetic order, or give one to a crystal that really has none."], "values": {"band_gap_eV": 3.36, "gap_type": "indirect", "least_direct_gap_eV": 3.39, "band_gap_with_spin_orbit_eV": 3.25, "sizes_of_the_largest_moments_within_atomic_spheres_μB": {"Ni": 1.65}}, "structure": {"cell": {"a": 6.569, "c": 6.219}, "sites": [["Hg", "1a", 0, 0, 0], ["Ni", "2c", "1/3", "2/3", 0], ["Br", "6k", 0.3599, 0, 0.2377]], "relaxed_in": "r²SCAN+U+rVV10 (U = 2.4 eV on Ni)", "starting_structure": "a calculated one from the Alexandria database"}, "ground_state": {"method": "r²SCAN+U+rVV10", "program": "dft", "energy_above_hull_meV_per_atom": 26, "band_gap_eV": 2.51, "band_gap_with_spin_orbit_eV": 2.4, "magnetic_order": "antiferromagnetic"}, "notes_on_the_results": {"notes": ["The gap with spin–orbit coupling is HSE06's, less the 0.11 eV that the coupling takes from the gap in r²SCAN+U+rVV10 on this structure."]}, "run_times": {"this_property": ["HSE06 single point with band energies (18 atoms, 32 k-points, bands at 4 k-points, spin-polarised): 1.9 min on 16 vCPUs (Intel Xeon)."]}}